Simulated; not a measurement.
{"fragment": "H2", "formula": "H2", "covered_by": "H*, 21 in the cell, or 17.9 a nm²", "face": "CoSi(100)", "about": "Part of a network of reactions for the thermal atomic layer deposition of CoSi on itself. The slab was cut from the crystal at rev-vdW-DF2's lattice (a = 4.419 Å), and is 7.5 Å thick, with its lowest 50% of atoms held and Co and Si outermost. In rev-vdW-DF2 it had the lowest surface energy, by only 1 to 3%, of 29 endings of 6 low-index faces that aren't polar, each in its smallest cell, at chemical potentials midway between those of the film's equilibria with its two neighbouring solids. In rev-vdW-DF2's tests of this slab with Cl, CO and an adatom, a finer k-mesh than the energies' moved an energy of adsorption by up to 0.008 eV (0.5%), a wider cell (where the site was the same) by 0.005 eV (0.3%), and more held layers by 0.01 eV (0.7%), where the percentages are of those energies' mean size. The clean slab has no moment in rev-vdW-DF2, but r²SCAN+rVV10 has a magnetic state that is 20 meV an atom lower, which isn't used.", "method": "Plane-wave PAW DFT in our DFT code. rev-vdW-DF2 made the structures and vibrations, from starts that learned potentials proposed, and r²SCAN+rVV10, optB88-vdW and RPBE are single points on those structures. optB88-vdW is close kin to rev-vdW-DF2, so their agreement shows little. RPBE has no dispersion, so it binds large fragments too weakly, to the slab and to each other. A star marks what is adsorbed. Energies are electronic, with no zero-point energy unless they say so. PET-MAD ran with D3 dispersion. The slab is Co48Si48, with its lowest 48 atoms held, in a cell of 1.17 nm² by 25 Å, with a dipole correction. Its k-mesh is 2×2 shifted for structures and 3×3 for energies, which are extrapolated from a Gaussian smearing of 0.2 eV. Each energy had a search for lower electronic states. rev-vdW-DF2's also tested for a magnet, and the other methods have spin only where it found one. In a bond or a structure the slab's atoms are marked (s) and the layer's (l), and z is from the slab's highest atom under the layer alone. Atoms count as bonded within 1.22 times the sum of their covalent radii plus 0.1 Å, and hollows of different stacking aren't told apart. Wavenumbers are with the slab held still, so by the reduced mass the stretch of a bond to one of its atoms is too low, by up to about half where that atom is much the lighter. The layer is held still too, so the stretch of a heavy atom's bond to one of its light atoms can be several times too low. The layer's copies are spectators, and whatever the equation names is added to them. Every structure has that same count, which stay whole on the slab but are arranged anew, and its energy is taken against the layer alone, as its own search arranged it, which needn't be the lowest way. What is added can squeeze the spectators into the rest of a small cell, which can cost more than on a wide face at this coverage. Only a metal atom that is added, bare or in a complex, may bond to spectators, and not if one of its ligands is their like. Any other bond to one counts as another species, and so as another step. Whether such a layer would form, or last at a process's temperature, isn't tested here.", "the_layer_alone_in_rev-vdW-DF2": {"copies_by_their_bonds": {"H to 1 Co and 1 Si": 21}}, "known_errors": ["Against 9 binding energies of H, O and small molecules on Ru, Rh and Ir, derived from measurements, the mean absolute error was 0.33 eV (29% of the mean size) in rev-vdW-DF2, 0.49 (43%) in r²SCAN+rVV10, 0.33 (29%) in optB88-vdW and 0.29 (25%) in RPBE. In rev-vdW-DF2, all of them were too strong. RPBE's error is mostly that of NH₃ and two alkanes, which it binds too weakly or not at all. In rev-vdW-DF2, 7 differences between them of over 0.2 eV (0.61 on average) were 25% off, and 100% had the right sign. So rev-vdW-DF2 missed our pass mark (0.2 eV and 25%, with differences under 50% off and 85% right in sign). Trends between faces are barely tested. No measured case had a halogen, a precursor or a large ligand, or was on Mo or a compound.", "That check is of clean faces. Among spectators only two values were checked, water's binding among O on Ru and CO's barrier to burning among O on Rh (with 0.44 of a layer, against the measured 0.5), and the mean absolute error was 0.18 eV (20% of the mean size) in rev-vdW-DF2, 0.33 (37%) in r²SCAN+rVV10, 0.18 (21%) in optB88-vdW and 0.27 (30%) in RPBE. These are too few for a pass.", "A lower arrangement may exist. A fragment that is no step's reactant has seldom had such a start.", "Of 161 random states and tops on covered faces, a search twice as long from another seed found one lower by over 0.1 eV for 29 (18%), by 1.12 eV at most, and only a higher one for 25. It found one for 1 of the 2 that had none.", "In 14 random cases with no spin in the narrower cells, VASP's r²SCAN+rVV10 gave the saddles' heights over their two ends within 0.008 eV of this program's on average (1.0% of their mean size), and 0.04 eV at worst."], "search": "The learned potential PET-MAD relaxed 56 starts, and then 32 changes to the lowest. The starts brought the free molecule down onto the layer or into a hole in it, or took its poses from the clean face, so a lower form may lie behind a barrier. Some were set aside, as two spectators came within bonding distance (16 starts). Another learned potential relaxed the lowest again. DFT relaxed 5 of the proposed structures.", "reaction": "H2(g) → H2*", "its_energy_eV": {"covered": {"rev-vdW-DF2": -0.07, "r²SCAN+rVV10": -0.06, "optB88-vdW": -0.09, "RPBE": 0.02, "range": "0.11 eV, of values near zero (0.03 eV without RPBE)", "signs": "too near zero to tell"}, "clean": {"rev-vdW-DF2": -0.66, "r²SCAN+rVV10": -0.83, "optB88-vdW": -0.59, "RPBE": -0.44}}, "rise_from_the_clean_face_eV": {"rev-vdW-DF2": 0.58, "r²SCAN+rVV10": 0.77, "optB88-vdW": 0.5, "RPBE": 0.46, "range": "0.31 eV, 54% of their mean size (0.27 eV without RPBE)", "signs": "agree"}, "entrance": "PET-MAD pressed the molecule through the layer onto the slab and lifted it off in several ways, and DFT relaxed only the highest point of the lowest one or two, with the height of its centre held and springs that keep its bonds from stretching far, which can raise it. A point whose layer then moved by over 0.8 Å is passed over, so the easiest way in may be lower. It lay 3.3 Å from the slab, and at 0.54 eV against the free molecule in rev-vdW-DF2. It was still 1.5 Å above the layer there, so that energy probably comes from bending the molecule or rearranging the layer, which weren't told apart. It may be a real cost of getting ready to bind, or may be the search's.", "in_rev-vdW-DF2": {"bonded": "it lies clear of the slab", "bonded_on_the_clean_face": "H to 1 Co (×2)", "bonds_to_the_slab_Å": "none, and the nearest contact is 3.64 Å", "own_bonds_Å": {"H1–H2": 0.75}, "bader_charge_e": -0.01, "bader_charges_e": {"H1": -0.0, "H2": -0.01}, "work_function_eV": {"the_layer_alone": 4.51, "with_it": 4.5}, "wavenumbers_cm-1": "83 94 124 151 162 4266", "to_the_nearest_spectators_Å": ["H1–H(l) 2.60", "H1–H(l) 2.61", "H1–H(l) 2.92"], "structure_Å": "H1 0.00 0.00 2.88; H2 -0.11 0.57 3.36; H(l) -0.49 0.95 0.52; H(l) -1.17 -1.54 1.12; H(l) 1.82 1.46 1.12"}, "notes": ["H2* is bound differently on the clean face (H to 1 Co (×2)), so the two faces' values are of unlike states."], "run_times": ["a search for a fragment's layers with the learned potential PET-MAD (124 atoms): 2,853 s on 16 vCPUs (AMD EPYC).", "anneals by molecular dynamics, and relaxations with a learned potential, and not DFT (117 atoms): 70 s on one shared H100.", "relaxations with a learned potential, and not DFT, 2 runs (117 to 119 atoms): 1 to 2 s each on one shared H100.", "rev-vdW-DF2 relaxation of a slab in our DFT code, 9 runs (117 to 119 atoms): 80 to 578 s each on 16 vCPUs (AMD EPYC, Intel Xeon).", "rev-vdW-DF2 single point on a slab in our DFT code, with a search for lower electronic states, 6 runs (117 to 119 atoms): 51 to 854 s each on 16 vCPUs (AMD EPYC, Intel Xeon).", "a search for a fragment's poses with the learned potential PET-MAD (98 atoms): 341 s on 16 vCPUs (AMD EPYC).", "a search for a fragment's poses among spectators with the learned potential PET-MAD (119 atoms): 614 s on 16 vCPUs (AMD EPYC).", "r²SCAN+rVV10 single point on a slab in our DFT code, with a search for lower electronic states, 3 runs (117 to 119 atoms): 117 to 390 s each on 16 vCPUs (AMD EPYC).", "optB88-vdW single point on a slab in our DFT code, with a search for lower electronic states, 3 runs (117 to 119 atoms): 50 to 181 s each on 16 vCPUs (AMD EPYC, Intel Xeon).", "RPBE single point on a slab in our DFT code, with a search for lower electronic states, 3 runs (117 to 119 atoms): 47 to 75 s each on 16 vCPUs (AMD EPYC, Intel Xeon).", "rev-vdW-DF2 force constants of an adsorbate by finite differences in our DFT code (119 atoms): 592 s on 16 vCPUs (Intel Xeon).", "rev-vdW-DF2 relaxation with a molecule's height held in our DFT code, with the learned potential PET-MAD choosing the steps, 2 runs (119 atoms): 77 to 104 s each on 16 vCPUs (AMD EPYC)."]}